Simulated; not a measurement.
{"formula": "La2W3O12", "space_group": "C2/c", "property": "band gap under pressure", "method": {"name": "r²SCAN, from cells of slightly less and more volume with the shape and atoms relaxed, at 0 K", "program": "dft", "known_error": "In our tests of r²SCAN on nine mostly stiff crystals without moments, the gap's dE/d ln V was on average 1.0 eV from the measured one and its dE/dP 7 meV per GPa, though a soft crystal's error per GPa can be many times that."}, "notes": ["The slopes leave out spin–orbit coupling, which can change them.", "The remaining notes are on the crystal's structure and ground state.", "In a wide-gap oxide of Ti, V, Nb, Ta, Mo or W, the gap in r²SCAN is typically 0 to 15% below the measured edge of absorption, by our tests."], "structure": {"cell": {"a": 7.902, "b": 11.844, "c": 11.719, "beta": 109.43}, "sites": [["La", "8f", 0.1815, 0.1264, 0.0959], ["W", "4e", 0, 0.882, 0.25], ["W", "8f", 0.1544, 0.3537, 0.5466], ["O", "8f", 0.0122, 0.0404, 0.8853], ["O", "8f", 0.0683, 0.3, 0.9616], ["O", "8f", 0.1178, 0.2127, 0.4265], ["O", "8f", 0.1374, 0.4613, 0.4415], ["O", "8f", 0.191, 0.2042, 0.7804], ["O", "8f", 0.2191, 0.4223, 0.6901]], "relaxed_in": "r²SCAN", "starting_structure": "a calculated one from the Materials Project"}, "values": {"gap_slope_with_pressure_meV_per_GPa": 19.0, "gap_slope_with_log_volume_eV": -1.19, "least_direct_gap_slope_with_log_volume_eV": -1.13, "hydrostatic_bulk_modulus_GPa": 62.4}, "measured": ["The measured bulk modulus is 63.4 GPa, at room temperature, by x-ray diffraction under pressure, on a powder (Sabalisck et al., Physical Review B, 2014).", "Crystals usually soften as they warm, so a modulus that is measured at room temperature tends to lie below the true one at 0 K."], "ground_state": {"method": "r²SCAN", "program": "dft", "energy_above_hull_meV_per_atom": 0, "band_gap_eV": 4.28, "band_gap_with_spin_orbit_eV": 4.25, "magnetic_order": "none"}, "notes_on_the_results": {"notes": ["With 2% less and more volume (steps of 0.02 in ln V), and the shape and atoms relaxed, the pressure changes by +1.31 and −1.19 GPa, which is a bulk modulus of 62.4 GPa. Each 1% of volume changes a by 0.34%, b by 0.37% and c by 0.31%, and the angles too.", "The r²SCAN gap changes by +27 meV when squeezed and by −20 meV when stretched, so dE/d ln V is −1.19 eV and dE/dP is 19.0 meV per GPa.", "The least direct gap changes by +23 meV when squeezed and by −22 meV when stretched, so its dE/d ln V is −1.13 eV and its dE/dP is 18.2 meV per GPa."]}, "run_times": {"this_property": ["r²SCAN relaxation in a fixed cell, 7 runs (34 atoms, 96 k-points): from 56 s (3 steps) to 6.2 min (9 steps) on 16 vCPUs, summing to 18 min.", "r²SCAN single point with band energies, 3 runs (34 atoms, 18 k-points, bands at 50 k-points): 15 to 22 s each on 16 vCPUs (AMD EPYC), summing to 54 s.", "Together these used 4.9 vCPU-hours."]}}